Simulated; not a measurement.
{"subject": "Segregation of C as an interstitial to the coincidence interface of tetragonal WSi2(110) with Ta-terminated WC-type TaN(0001)", "series": ["Guests as interstitials at the coincidence interface of tetragonal WSi2(110) with Ta-terminated WC-type TaN(0001), in which the guest changes", "C as an interstitial at the interfaces of WSi2 (C11b), in which the other material or the faces that meet changes"], "method": "Plane-wave PAW r²SCAN, at a cutoff of 510 eV, with no spin–orbit coupling, zero-point energy or entropy. The periodic cell has 135 sites and one guest for every 0.71 nm² of the interface, 9.0 Å from its images. Its size is fixed, and its second interface, whose atoms are held, is 13.7 Å away across the WSi2. The learned potential PET-MAD proposed forms at the interface from 66 starts. r²SCAN relaxed 6 of those forms, mostly the likeliest to be lowest. The perfect crystal, in a cell of 81 sites, was searched likewise. Throughout, the perfect crystal included, the guest is an added atom. It may prefer another sort of site, which isn't compared here. A guest beside a vacancy wasn't tried, and a large one may lie lower there. Nor was it tried on the sites of the TaN or inside that, where it may lie lower. Relaxations ran to 0.015 eV/Å, looser than the program's default, on 6 k-points with a Gaussian smearing of 0.25 eV. Each energy is a single point on 34 k-points, at a smearing of 0.15 eV, with a search for lower electronic states, extrapolated to no smearing. In those the program solves a few k-points and interpolates to the rest, which isn't its default, and the search's trials take a coarser mesh. The other cells' meshes are about as dense. The other methods are such single points on r²SCAN's lowest structures, scaled to their own volume of WSi2: PBEsol (480 eV, lengths × 0.9988) and RPBE (480 eV, lengths × 1.011). Neighbours are an element's atoms up to 1.25 times as far as its nearest. A segregation energy is a form's energy less that of the guest's lowest form in the perfect crystal, so a negative one means that the interface binds it. The perfect crystal's two low forms were also relaxed in r²SCAN in a cell of 432 sites, where that method puts the other one lower. That changes its lowest energy by -0.09 eV in r²SCAN, -0.08 eV in PBEsol and -0.11 eV in RPBE, and the segregation energies count from there. Whether the guest would dissolve or precipitate isn't tested.", "known_errors": "In our tests on 6 cases at interfaces, twice the area moved the lowest segregation energy by 0.04 eV on average (8% of the mean size, and at most 0.11 eV), and the change in the work of separation by 0.07 eV on average (8% of the mean size, and at most 0.18 eV). Harder searches on other potentials found a form over 0.05 eV lower, in the bulk or at the interface, in none of 20 random cases, and on the faces in 4 of 20. None of those tests had a compound wire or SiO2. An added guest in a conducting compound has many forms. In MoSi2 and WSi2 a defect's energy can converge slowly with the cell's size. So a weak binding's sign may differ at a lower coverage. ", "lab_check": "Too few measurements could be compared to pass or fail our segregation energies at interfaces. Against the only one, a loosely measured enthalpy at Al's interface with Al₂O₃, r²SCAN bound the guest too weakly, by 57% of the measured size.", "clean_interface": {"method": "r²SCAN", "surface_cells_of_wire_and_partner": [4, 9], "angle_between_their_shortest_lattice_vectors_deg": 0.2, "wire_strain_percent": 0, "partner_principal_strains_percent": [3.1, 2.3], "wire_thickness_A": 13.7, "partner_thickness_A": 11.0, "wire_atoms_in_a_full_layer": 12, "wire_atoms_added_at_the_interface": 0, "wires_outer_layers": [{"atoms": 12, "spacing_from_the_partners_first_layer_A": 2.37}], "pairs_across_the_interface": {"Si-N": {"shortest_A": 3.71}, "Si-Ta": {"shortest_A": 2.53, "within_3.37_A": {"pairs_per_nm2": 26.8, "mean_A": 2.85}}, "W-N": {"shortest_A": 3.86}, "W-Ta": {"shortest_A": 2.58, "within_3.98_A": {"pairs_per_nm2": 24.0, "mean_A": 3.27}}}, "work_of_separation_J_m2": 4.76, "work_of_parting_one_layer_within_the_wire_J_m2": 4.04, "found_by": "learned potentials' searches over translations and the number of the wire's formula units, with the lowest forms relaxed in r²SCAN. The orientation and termination were chosen, and the interface was kept sharp."}, "in_the_perfect_crystal": [{"form": "interstitial", "r²SCAN": {"nearest_site_of_the_clean_cell_A": 1.63, "guest_to_neighbours_A": {"Si": [1.83, 1.83, 1.95], "W": [2.01, 2.19]}, "guest_Voronoi_volume_A3": 8.4, "largest_move_of_the_host_A": 0.24, "guest_Bader_charge_e": -2.63}}, {"form": "interstitial", "r²SCAN": {"nearest_site_of_the_clean_cell_A": 1.61, "guest_to_neighbours_A": {"W": [1.89, 1.89], "Si": [2.12, 2.12, 2.12, 2.12]}, "guest_Voronoi_volume_A3": 8.6, "largest_move_of_the_host_A": 0.28, "guest_Bader_charge_e": -2.21, "above_the_lowest_eV": 0.1}}], "at_the_interface": [{"form": "interstitial, 0.2 Å from the plane, towards the TaN", "such_places_per_nm2": 1.41, "r²SCAN": {"nearest_site_of_the_clean_cell_A": 1.8, "guest_to_neighbours_A": {"Si": [1.94], "Ta": [2.04, 2.12, 2.13], "W": [2.1]}, "guest_Voronoi_volume_A3": 10.1, "largest_move_of_the_host_A": 0.26, "guest_Bader_charge_e": -2.02, "segregation_energy_eV": -4.47}}, {"form": "interstitial, on the plane", "such_places_per_nm2": 1.41, "r²SCAN": {"nearest_site_of_the_clean_cell_A": 1.67, "guest_to_neighbours_A": {"Si": [1.83, 2.26], "Ta": [2.06, 2.13, 2.16], "W": [2.17]}, "guest_Voronoi_volume_A3": 9.2, "largest_move_of_the_host_A": 0.18, "guest_Bader_charge_e": -2.17, "segregation_energy_eV": -4.02}}, {"form": "interstitial, on the plane", "such_places_per_nm2": 1.41, "r²SCAN": {"nearest_site_of_the_clean_cell_A": 1.76, "guest_to_neighbours_A": {"Si": [1.93], "Ta": [2.02, 2.13, 2.15], "W": [2.03], "N": [2.63]}, "guest_Voronoi_volume_A3": 9.5, "largest_move_of_the_host_A": 0.28, "guest_Bader_charge_e": -2.03, "segregation_energy_eV": -3.97}}, {"form": "interstitial, on the plane", "such_places_per_nm2": 1.41, "r²SCAN": {"nearest_site_of_the_clean_cell_A": 1.49, "guest_to_neighbours_A": {"Si": [1.89, 2.27], "Ta": [2.1, 2.1, 2.14], "W": [2.12]}, "guest_Voronoi_volume_A3": 9.5, "largest_move_of_the_host_A": 0.47, "guest_Bader_charge_e": -2.09, "segregation_energy_eV": -3.97}}, {"form": "interstitial, on the plane", "such_places_per_nm2": 1.41, "r²SCAN": {"nearest_site_of_the_clean_cell_A": 1.56, "guest_to_neighbours_A": {"Si": [1.89, 2.16], "Ta": [2.11, 2.12, 2.12], "W": [2.17]}, "guest_Voronoi_volume_A3": 9.4, "largest_move_of_the_host_A": 0.41, "guest_Bader_charge_e": -2.19, "segregation_energy_eV": -3.84}}, {"form": "interstitial, on the plane", "such_places_per_nm2": 1.41, "r²SCAN": {"nearest_site_of_the_clean_cell_A": 1.83, "guest_to_neighbours_A": {"Si": [1.95], "Ta": [2.02, 2.11, 2.12], "W": [2.04], "N": [2.58]}, "guest_Voronoi_volume_A3": 9.5, "largest_move_of_the_host_A": 0.21, "guest_Bader_charge_e": -1.95, "segregation_energy_eV": -3.84}}], "lowest_form": {"segregation_energy_eV": {"r²SCAN": -4.47, "PBEsol": -4.2, "RPBE": -4.03}, "agreement": "The methods agree on the sign. In r²SCAN, PBEsol and RPBE the interface binds the guest. They span 0.44 eV, or 10% of the largest."}, "cohesion": {"method": "The cell is parted between its two materials by 13 Å of vacuum, with a dipole correction, and relaxed. The change in the work of separation is the guest's energy on the faces less that in its lowest form at the interface (Rice and Wang's measure), so a positive one strengthens it and a negative one embrittles it. This is ideal brittle parting, with no plasticity, and it matters only as far as the guest gathers there. r²SCAN relaxed 3 of the potential's forms on the faces. The two materials stay joined at the cell's second interface.", "lab_check": "This sort missed its lab check, of the sign of a guest's effect on adhesion. With the guest in the lowest form that counted on either face, r²SCAN (in some cases r²SCAN+rVV10) had the right sign in 12 of 13 cases where it lowers a measured adhesion, and in 6 of 11 where it raises one (3 of 11 before we found values on oxides' faces unsound, and stopped counting them). With the guest kept on the wire's face those were 9 of 13 and 9 of 11. Most of the measurements are loose, and a bare face can be far more reactive than a real one.", "doubts": ["Some of these results are doubtful; see the notes after them."], "with_the_guest_on_the_face_of_the_wire": {"form": "added, 0.8 Å beyond the outermost plane of the face of WSi2", "r²SCAN": {"guest_to_neighbours_A": {"Si": [1.78, 1.78], "W": [2.36, 2.36]}, "largest_move_of_the_host_A": 0.28, "guest_Bader_charge_e": -2.32, "change_in_work_function_eV": 0.39, "segregation_energy_eV": -4.66}, "change_in_work_of_separation_eV_per_guest": {"r²SCAN": -0.19, "PBEsol": 0.03, "RPBE": -0.13}, "at_this_coverage": {"r²SCAN": {"J_m2": -0.04, "percent_of_the_clean_work": -0.9}}, "agreement": "In r²SCAN and RPBE it lowers the work of this parting, which isn't the easiest. In PBEsol the value is within 0.05 eV of zero. They span 0.22 eV, or 116% of the largest."}, "with_the_guest_on_the_face_of_the_other_material": {"form": "added, 1.1 Å beyond the outermost plane of the face of TaN", "r²SCAN": {"guest_to_neighbours_A": {"Ta": [2.05, 2.05, 2.06]}, "largest_move_of_the_host_A": 0.09, "guest_Bader_charge_e": -1.62, "change_in_work_function_eV": -0.1, "segregation_energy_eV": -5.65}, "change_in_work_of_separation_eV_per_guest": {"r²SCAN": -1.18, "PBEsol": -0.63, "RPBE": -1.01}, "at_this_coverage": {"r²SCAN": {"J_m2": -0.27, "percent_of_the_clean_work": -5.6}}, "agreement": "The methods agree on the sign. In r²SCAN, PBEsol and RPBE it lowers the work of separation of the interface. They span 0.55 eV, or 47% of the largest."}, "notes_on_the_results": {"doubts": ["In r²SCAN, on the faces, the cell without the guest is magnetic, which may be an artefact.", "The clean WSi2 parts more easily within itself, so this isn't where the joint would break, and its own atoms may also gain by staying on the other face."]}}, "structure": {"about": "The lowest form at the interface, relaxed in r²SCAN, in Å, from the guest outwards. The interface is normal to z.", "cell": [[9.029, 0.0, 0.0], [4.46, 7.851, 0.0], [-0.123, 0.212, 24.719]], "atoms": "C 0.00 0.00 0.00; Si 0.03 -1.18 -1.55; Ta 0.10 -1.81 0.93; W 0.05 1.46 -1.51; Ta -1.54 1.12 0.94; Ta 1.56 1.11 0.94; Si -2.28 0.04 -1.38; Si 2.45 0.05 -1.34; N -1.48 -0.77 2.46; N 1.54 -0.78 2.46; N 0.02 1.87 2.39; Ta -2.92 -1.61 1.04; Ta 3.01 -1.62 1.06; W -2.21 -2.51 -1.46; Si -2.11 2.74 -1.32; W 2.37 -2.53 -1.42; Ta -0.01 3.67 0.88; Si 2.23 2.75 -1.35; W 1.22 -0.55 -3.66; Si -1.07 0.76 -3.69; Si 0.06 -3.72 -1.28; Ta 0.04 -1.63 3.84; Ta -1.48 0.98 3.84; N 0.06 -3.42 2.51; Ta 1.53 0.98 3.84; Si -1.06 -1.87 -3.72; N -3.03 1.85 2.48; N 3.06 1.84 2.47; Si 1.20 2.07 -3.70; Si -4.44 -1.17 -1.13; Ta 4.54 0.85 1.10; Ta 3.09 3.59 0.99; Si 1.23 -3.17 -3.65; W -3.31 -0.54 -3.70; W 4.58 1.55 -1.42; Si 3.47 0.77 -3.63; N -2.95 -3.37 2.41; W -1.09 3.37 -3.71; Ta -2.96 -1.63 3.87; N -4.48 -0.80 2.52; Ta 3.05 -1.64 3.89; Ta 0.01 3.60 3.82; Si 3.48 -1.85 -3.66; N -1.46 -0.74 5.29; N 1.54 -0.75 5.30; N 0.02 1.86 5.27; Si -3.27 -3.15 -3.73; Si -4.41 -3.75 -1.64; Ta 4.54 0.98 3.90; Ta 3.01 3.59 3.85; W 3.43 3.38 -3.69; Si 0.10 -1.22 -5.95; W 0.07 1.39 -5.95; N 0.06 -3.37 5.29; Si -2.20 0.08 -5.93; N -2.98 1.86 5.31; N 3.02 1.86 5.29; Si 2.33 0.08 -5.95; W -2.16 -2.53 -5.96; W 2.35 -2.53 -5.94; Si -2.20 2.70 -5.96; Ta 0.05 -1.62 6.72; N -2.96 -3.37 5.27; Si 2.33 2.71 -5.95; Ta 1.53 1.00 6.71; Ta -1.47 1.00 6.73; N -4.48 -0.76 5.32; Ta 5.95 3.59 0.99; Si 0.10 -3.85 -5.94; Si 5.70 2.08 -3.66; N -5.97 -3.38 2.42; Si -4.43 -1.21 -5.94; Ta -2.97 -1.61 6.71; Ta 3.05 -1.62 6.75; Ta 0.00 3.62 6.69; W 4.58 1.39 -5.95; Ta 6.03 3.59 3.87; Ta 3.01 3.62 6.69; Ta 4.54 1.00 6.74; N -1.44 -0.74 8.14; Si -1.04 0.73 -8.21; W 1.21 -0.59 -8.22; N 0.03 1.87 8.12; N 1.54 -0.73 8.17; Si -4.42 -3.85 -5.96; Si -1.05 -1.91 -8.23; Si 1.19 2.03 -8.21; N -5.97 -3.37 5.29; N 0.05 -3.37 8.12; W -3.30 -0.59 -8.20; N -2.98 1.89 8.15; N 3.03 1.89 8.12; Si 1.23 -3.20 -8.20; W -1.07 3.34 -8.22; Si 3.47 0.73 -8.22; Si 3.46 -1.90 -8.21; N -3.00 -3.33 8.06; N -4.47 -0.73 8.17; Si -3.27 -3.21 -8.23; W 3.44 3.34 -8.22; Ta 0.06 -1.66 9.59; Ta 6.03 3.62 6.74; Ta 1.58 0.98 9.58; Ta -1.42 1.02 9.67; Ta -2.93 -1.58 9.54; Ta -0.01 3.60 9.51; Si 5.69 2.02 -8.22; Ta 3.07 -1.64 9.68; Si 0.08 -1.26 -10.49; W 0.08 1.37 -10.48; Ta 2.90 3.70 9.48; N -5.97 -3.36 8.16; Si -2.20 0.03 -10.44; Ta 4.57 1.09 9.60; Si 2.33 0.05 -10.50; W -2.15 -2.58 -10.49; W 2.34 -2.57 -10.47; Si -2.20 2.67 -10.50; Si 2.33 2.67 -10.53; Si 0.11 -3.88 -10.51; Si -4.41 -1.26 -10.44; W 4.59 1.34 -10.48; Ta 5.98 3.55 9.62; W 1.05 -0.40 11.99; Si -4.40 -3.88 -10.51; Si -1.25 -1.70 11.87; Si 1.04 2.26 11.84; Si -1.21 0.86 12.19; Si 1.15 -2.95 11.89; Si 3.31 0.84 11.91; W -3.46 -0.43 12.00; Si -3.39 2.12 11.89; W -1.21 3.54 11.98; Si -3.35 -3.07 11.74; Si 3.40 -1.74 12.18; W 3.44 3.45 11.99"}, "run_times": ["relaxations with the learned potential PET-MAD, which propose the guest's sites, 3 runs (81 to 135 atoms): 133 to 193 s each on 16 vCPUs (AMD EPYC).", "r²SCAN relaxation, 15 runs (81 to 136 atoms): 79 to 1,305 s each on 8 vCPUs (AMD EPYC, Intel Xeon).", "r²SCAN single point, with a search for lower electronic states, in the DFT code, 5 runs (81 to 82 atoms): 336 to 524 s each on 8 vCPUs (AMD EPYC, Intel Xeon).", "PBEsol stresses of the perfect crystal, for its lattice, in the DFT code (3 atoms): 22 s on 16 vCPUs (AMD EPYC).", "PBEsol single point, with a search for lower electronic states, in the DFT code, 4 runs (81 to 82 atoms): 93 to 263 s each on 8 vCPUs (AMD EPYC, Intel Xeon).", "RPBE stresses of the perfect crystal, for its lattice, in the DFT code (3 atoms): 25 s on 16 vCPUs (AMD EPYC).", "RPBE single point, with a search for lower electronic states, in the DFT code, 4 runs (81 to 82 atoms): 153 to 252 s each on 8 vCPUs (AMD EPYC, Intel Xeon).", "r²SCAN single point, with a search for lower electronic states, in the DFT code, 7 runs (135 to 136 atoms): 501 to 2,280 s each on 16 vCPUs (AMD EPYC, Intel Xeon).", "PBEsol single point, with a search for lower electronic states, in the DFT code, 2 runs (136 atoms): 462 to 1,278 s each on 16 vCPUs (Intel Xeon, Intel Xeon 6975P-C).", "PBEsol single point, with a search for lower electronic states, in the DFT code, 2 runs (135 atoms): 25 to 65 s each on one H200.", "RPBE single point, with a search for lower electronic states, in the DFT code, 2 runs (136 atoms): 251 to 625 s each on 16 vCPUs (AMD EPYC 9R45, Intel Xeon).", "RPBE single point, with a search for lower electronic states, in the DFT code, 2 runs (135 atoms): 36 to 62 s each on one H200.", "r²SCAN relaxation, in which at least one calculation stopped for want of memory, 5 runs: 469 to 1,069 s each on 8 vCPUs (AMD EPYC, Intel Xeon).", "r²SCAN relaxation (135 atoms): 15 s on one H200.", "r²SCAN relaxation, 4 runs (135 to 136 atoms): 263 to 626 s each on 16 vCPUs (AMD EPYC 9R45, Intel Xeon, Intel Xeon 6975P-C).", "r²SCAN single point, with a search for lower electronic states, in the DFT code (135 atoms): 140 s on one H200.", "r²SCAN single point, with a search for lower electronic states, in the DFT code, in which at least one calculation stopped for want of memory, 2 runs: 181 to 240 s each on 16 vCPUs (Intel Xeon).", "r²SCAN single point, with a search for lower electronic states, in the DFT code, 2 runs (136 atoms): 1,854 to 2,462 s each on 32 vCPUs (AMD EPYC, AMD EPYC 9755).", "PBEsol single point, with a search for lower electronic states, in the DFT code, in which at least one calculation stopped for want of memory: 284 s on 16 vCPUs (Intel Xeon).", "PBEsol single point, with a search for lower electronic states, in the DFT code (136 atoms): 429 s on 32 vCPUs (AMD EPYC).", "RPBE single point, with a search for lower electronic states, in the DFT code, in which at least one calculation stopped for want of memory: 215 s on 16 vCPUs (Intel Xeon).", "RPBE single point, with a search for lower electronic states, in the DFT code (136 atoms): 867 s on 32 vCPUs (Intel Xeon).", "r²SCAN relaxation, 2 runs (433 atoms): 15 to 18 s each on one H100.", "r²SCAN single point, with a search for lower electronic states, in the DFT code, 3 runs (432 to 433 atoms): 44 to 61 s each on one H100.", "PBEsol single point, with a search for lower electronic states, in the DFT code, 3 runs (432 to 433 atoms): 25 to 32 s each on one H100.", "RPBE single point, with a search for lower electronic states, in the DFT code, 3 runs (432 to 433 atoms): 25 to 35 s each on one H100."]}